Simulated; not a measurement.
{"formula": "MgCo3Ga2", "space_group": "P4/mmm", "property": "Bader charges", "method": {"name": "r²SCAN, with Bader's analysis of the density", "program": "our DFT code", "known_error": "In our tests on over 100 crystals, our DFT code's and VASP's mean charges of an element differed by 0.01 e in the median, and by about 0.3 e at most, in perchlorates, where our DFT code's match a calculation with all the electrons."}, "notes": ["Sites are numbered by element in the order of the structure's list, and are given only where an element's atoms differ by 0.05 e or more.", "A Bader charge is not an oxidation state: in a salt it's usually smaller, and in an alloy it also counts how the atoms share the space.", "Our own script averages the atoms' charges, and gives any maximum of the density on a bond between two like atoms of a non-metal or metalloid to those atoms.", "Electrons between the atoms, as in an electride, count as an atom's unless the density has a maximum there.", "The remaining notes are on the crystal's structure and ground state.", "r²SCAN puts the magnetic metals Cr, Fe and Co too low in energy beside many of their compounds, so one that has been made can seem unstable, most of all where that element is among its competing phases.", "r²SCAN can give a metal moments that are too large, or that the real one lacks, and can choose the wrong order."], "caution": "The crystal's structure or ground state is in some doubt; see the notes after the results.", "structure": {"cell": {"a": 2.938, "c": 8.676}, "sites": [["Mg", "1a", 0, 0, 0], ["Co", "1d", 0.5, 0.5, 0.5], ["Co", "2h", 0.5, 0.5, 0.1876], ["Ga", "2g", 0, 0, 0.3359]], "relaxed_in": "r²SCAN", "starting_structure": "a calculated one from the Alexandria database"}, "values": {"mean_charges_e": {"Mg": 1.57, "Co": -0.66, "Ga": 0.21}, "charges_of_unlike_sites_e": {"Co1": -0.27, "Co2": -0.85}, "mean_basin_volumes_Å3": {"Mg": 5.2, "Co": 15.1, "Ga": 12.2}}, "ground_state": {"method": "r²SCAN", "program": "our DFT code", "energy_above_hull_meV_per_atom": 102, "magnetic_order": "antiferromagnetic"}, "notes_on_the_results": {"notes": ["The remaining notes are on the crystal's structure and ground state.", "In its magnetic order, a distortion strains the crystal by up to 2.2%, which is averaged out in the structure that is given."]}, "run_times": {"this_property": ["Our DFT code, r²SCAN single point with Bader charges (12 atoms, 576 k-points, spin-polarised): 41 s on 16 vCPUs (AMD EPYC)."]}}